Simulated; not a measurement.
{"formula": "Sr2CaMoO6", "space_group": "P2_1/c", "property": "Seebeck coefficient against doping and temperature", "of": {"carriers": "electrons"}, "method": {"name": "Boltzmann equation at a constant relaxation time, on r²SCAN's bands with spin–orbit coupling", "program": "The DFT code and BoltzTraP2 26.3.1", "known_error": "In our only tests with gaps over 1 eV in r²SCAN, on three oxides and TiCoSb, whose gaps reach 2.2 eV, it fell short of all 14 measured coefficients, typically by a third. Our checks add no k-points between the lines that a note describes, so a value can occasionally be off by several times what they show, above all where many bands cross near an edge, as in a supercell."}, "notes": ["Each mass is that of one parabolic band with as many electrons and the same conductivity or Seebeck coefficient.", "The values without an axis are for grains of all orientations side by side. In so low a symmetry the axes are the conductivity's principal ones, which are found anew at each doping and temperature.", "While one sign of carrier conducts, the coefficient depends on how the relaxation time changes with energy, and not on its length. The second set of values has scattering in proportion to the density of states, which in doped crystals missed measurements by more, nearly always falling short, and sometimes had the wrong sign.", "Doping only moves the Fermi level in the static crystal's bands, which is crude at 10²¹ per cm³. Phonon drag and polarons are left out, and whether the crystal can be so doped or so heated isn't calculated.", "The remaining notes are on the crystal's structure and ground state.", "The gap in r²SCAN is typically 20 to 30% too narrow, by our tests."], "caution": "Some of these results are doubtful; see the notes after them.", "structure": {"cell": {"a": 5.749, "b": 5.871, "c": 9.979, "beta": 124.98}, "sites": [["Sr", "4e", 0.2583, 0.044, 0.7486], ["Ca", "2a", 0, 0, 0], ["Mo", "2d", 0.5, 0, 0.5], ["O", "4e", 0.191, 0.0268, 0.2733], ["O", "4e", 0.2714, 0.687, 0.04], ["O", "4e", 0.3644, 0.2322, 0.0475]], "relaxed_in": "r²SCAN", "starting_structure": "a measured one from the Crystallography Open Database"}, "values": {"net_doping_per_cm3": [1e+18, 1e+19, 1e+20, 1e+21], "seebeck_coefficient_microvolt_per_K": {"300 K": [-600, -404, -225, -86], "600 K": [-715, -517, -322, -146], "900 K": [-768, -569, -372, -182]}, "seebeck_coefficient_with_scattering_by_density_of_states_microvolt_per_K": {"300 K": [-489, -294, -128, -34], "600 K": [-619, -421, -231, -78], "900 K": [-688, -489, -294, -116]}, "seebeck_coefficient_by_axis_microvolt_per_K": {"best conducting": {"300 K": [-587, -391, -214, -81], "600 K": [-707, -509, -315, -143], "900 K": [-764, -566, -369, -182]}, "second": {"300 K": [-591, -395, -218, -92], "600 K": [-716, -518, -326, -152], "900 K": [-773, -575, -378, -186]}, "third": {"300 K": [-635, -438, -250, -83], "600 K": [-725, -526, -328, -142], "900 K": [-765, -567, -369, -179]}}, "conductivity_over_relaxation_time_1e18_per_ohm_m_s": {"300 K": [0.022, 0.22, 2.2, 18], "600 K": [0.018, 0.18, 1.8, 16], "900 K": [0.015, 0.15, 1.4, 13]}, "conductivity_over_relaxation_time_by_axis_1e18_per_ohm_m_s": {"best conducting": {"300 K": [0.027, 0.27, 2.5, 19], "600 K": [0.02, 0.2, 2.0, 17], "900 K": [0.016, 0.16, 1.5, 14]}, "second": {"300 K": [0.023, 0.23, 2.2, 19], "600 K": [0.018, 0.18, 1.8, 16], "900 K": [0.015, 0.15, 1.5, 13]}, "third": {"300 K": [0.017, 0.17, 1.8, 17], "600 K": [0.017, 0.17, 1.6, 14], "900 K": [0.013, 0.13, 1.3, 12]}}, "fermi_level_above_the_conduction_band_bottom_eV": {"300 K": [-0.1, -0.04, 0.03, 0.14], "600 K": [-0.29, -0.17, -0.04, 0.11], "900 K": [-0.5, -0.32, -0.14, 0.06]}, "conductivity_mass_in_electron_masses": {"300 K": [1.3, 1.3, 1.3, 1.5], "600 K": [1.5, 1.5, 1.6, 1.8], "900 K": [1.9, 1.9, 2.0, 2.2]}, "seebeck_mass_in_electron_masses": {"300 K": [2.3, 2.3, 2.6, 3.0], "600 K": [2.8, 2.8, 2.8, 2.9], "900 K": [2.8, 2.8, 2.8, 2.7]}, "highest_power_factor_over_relaxation_time_1e10_W_per_m_K2_s": {"300 K": 15, "600 K": 34, "900 K": 42}, "doping_at_that_power_factor_per_cm3": {"300 K": 5e+20, "600 K": 8e+20, "900 K": 1e+21}, "seebeck_coefficient_at_that_power_factor_microvolt_per_K": {"300 K": -124, "600 K": -159, "900 K": -182}, "gap_of_these_bands_eV": 2.77}, "ground_state": {"method": "r²SCAN", "program": "dft", "energy_above_hull_meV_per_atom": 0, "magnetic_order": "none"}, "notes_on_the_results": {"notes": ["The bands have a gap of 2.77 eV, against a gap of 2.77 eV without spin–orbit coupling.", "Within 0.3 eV of their bottom, the conduction bands have minima at Γ (one valley), at the zone-boundary point k = (0.5, 0.5, −0.5) (one valley, 0.04 eV higher), at the zone-boundary point k = (0.5, 0.5, −0.5) (one valley, 0.05 eV higher), at Γ (one valley, 0.21 eV higher) and further off at other points. Here k is in the reciprocal axes of the conventional cell. Valleys with a barrier of under 15 meV between them count as one. Where two bands cross, the interpolation can make the crossing look like a valley.", "The sums count the calculated bands' states within 1.2 eV of the band edges, with BoltzTraP2's limit on the Fermi function's argument (fd._FD_XMAX) set to 60. For the second set, our script finds the mean squared velocity at each energy in bins of 0.005 meV, on up to eight randomly shifted k-meshes.", "BoltzTraP2 interpolated the bands from 562 k-points that symmetry leaves distinct, and misses further points near the edges by about 1 meV. The crystal's lattice planes lie up to 8.2 Å apart, so each k-point near a band edge was put on a line of 12 across the zone, at right angles to those planes. As a check, the sums were repeated with lines of half as many, and with a Fourier series that is smoother from one line to the next, each time with other random shifts. That changes the given tables of Seebeck coefficients and conductivities by 1% or less, with a coefficient's size taken as at least 86 μV/K and at most 500.", "The highest power factor is sought among the dopings of 10¹⁷ to 10²¹ per cm³ that give the coefficient the carriers' own sign, and leave the Fermi level within 0.5 eV of the gap. At 900 K it is still rising at one of those limits."]}, "run_times": {"this_property": ["r²SCAN+SOC single point with band energies, 4 runs (20 atoms, 36 k-points): from 32 s (bands at 48 k-points) to 4.3 min (bands at 190 k-points) on 16 vCPUs, summing to 7.3 min.", "BoltzTraP2, band interpolation and Boltzmann transport, 3 runs (20 atoms, 23 bands): from 25 s (562 irreducible k-points) to 28 s (286 irreducible k-points) on 4 vCPUs (AMD EPYC), summing to 80 s.", "BoltzTraP2, band interpolation and search for valleys (20 atoms, 23 bands, 188 irreducible k-points): 3 s on 4 vCPUs (AMD EPYC).", "Together these used 2.1 vCPU-hours."]}}